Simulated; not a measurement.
{"subject": "Si₃Ge with N on 0.694% of the Si sites (2.5×10²⁰ cm⁻³)", "series": ["Dopants on 0.694% of the Si sites of Si₃Ge (2.5×10²⁰ cm⁻³)", "N on Si in Si₃Ge"], "host": {"name": "Si₃Ge", "space_group": "P-4m2", "conventional_vectors_ang": {"a": [0.0, -3.886, 0.0], "b": [3.886, 0.0, 0.0], "c": [0.0, 0.0, 5.493]}, "about": "Its lattice was relaxed beforehand in our DFT code, with r²SCAN. It's an ordered model of an alloy whose real crystals are usually disordered.", "conduction_edge_at": "M", "valence_edge_at": "Γ"}, "cell": {"about": "One neutral dopant in a periodic cell with the undoped lattice, so the dopants form an ordered array, all of them substitutional, with no pairs, clusters or compensating defects. It doesn't show whether so much can be dissolved, or how much of it would be active in a real sample. In particular, one neutral dopant can't form a negative DX centre by taking another's electron.", "formula": "Ge48Si143N", "nearest_dopants_apart_ang": 15.5, "vectors_ang": [[15.542, 0.0, 0.0], [0.0, 15.542, 0.0], [0.0, 0.0, 16.478]]}, "structure": {"method": "r²SCAN in VASP 6.6.1 (our patched build), on a k-mesh of 3×3×3, through Γ, with our own optimiser. PBEsol first relaxed 12 starts with no symmetry in a cell of 64 atoms: the dopant on each of the 2 distinct sites, and on the best one or two, with its neighbours moved out or in, with a bond broken in either of two ways, and shaken. r²SCAN then relaxed the lowest few there, each with the symmetry that it nearly had, and the best once more with no symmetry and a bond stretched. The lowest, and up to three others that might be lower at this concentration, were then relaxed in this cell. A form with less symmetry is taken only if it's lower by about 0.03 eV. In r²SCAN, a dopant whose valence differs from the replaced atom's began with a moment, and unless one is given lost it, or was lower without it. A hybrid's own relaxation, which wasn't run, might trap a carrier that this leaves free.", "site": "Si 1c, beside 4 Si", "point_group": "m", "keeps_the_site's_symmetry": false, "dopant's_move_ang": 0.6, "bonds_ang": ["Si 1.840", "Si 1.850", "Si 1.850", "Si 3.157"], "moment_bohr_magnetons": 1.0, "the_replaced_atom's_bonds_ang": ["Si 2.362", "Si 2.362", "Si 2.362", "Si 2.362"], "atoms_near_the_dopant_ang": ["N 0.000 0.000 0.000", "Si 1.255 0.000 -1.346", "Si -0.351 -1.599 0.861", "Si -0.351 1.599 0.861", "Si -2.612 0.000 -1.773", "Si 3.375 0.000 -0.299", "Ge 1.464 -1.917 2.402", "Ge 1.464 1.917 2.402", "Ge 1.355 -1.868 -2.952", "Ge 1.355 1.868 -2.952", "Ge -2.347 -1.841 2.287", "Ge -2.347 1.841 2.287", "Si -0.479 3.731 -0.348", "Si -0.479 -3.731 -0.348", "Si 3.423 -1.944 1.031", "Si 3.423 1.943 1.031", "Si 1.481 0.000 3.832"], "other_forms": [{"energy_over_it_eV": 0.33, "site": "Si 1c, beside 4 Si", "point_group": "-42m", "keeps_the_site's_symmetry": true, "dopant's_move_ang": 0.0, "bonds_ang": ["Si 2.037", "Si 2.037", "Si 2.037", "Si 2.037"]}]}, "lattice_strain": {"method": "r²SCAN in VASP 6.6.1 (our patched build): the doped cell's stress, less the undoped cell's and corrected for the plane waves' cutoff and the forces left on its atoms, over the host's stiffness. This is the strain that would free the cell, to first order, averaged over the dopant's orientations. It includes the free carriers' own effect. The bands below are at the undoped lattice, and the gap's further change is the undoped host's under this strain, in r²SCAN.", "known_error": "Against measured lattices, for 17 dopants in Si, Ge, diamond, GaAs, GaSb and two oxides, the median error in the strain over the dopants' density was 0.25 Å³, or 9%, with every sign right, which passed our check. In those oxides, Nb's in SrTiO₃ was 1% too large, and Sn's in In₂O₃ 37% too small. It has no layered host.", "mean_linear_strain_percent": -0.15, "by_axis_percent": {"across c": -0.14, "along c": -0.172}, "linear_strain_over_the_dopants'_density_ang3": -5.98, "gap's_further_change_eV": -0.007}, "bands": {"method": "Each method is a self-consistent run in VASP 6.6.1 (our patched build) on the structure above, with a Gaussian smearing of 0.08 eV and no spin–orbit coupling. Our own script unfolds its orbitals by projecting them on the host's Bloch states. A doped cell's band edge is where most of the weight of the host's edge state has gone, so the dopant's own states may lie in the gap beyond it. Where the dopant splits degenerate states, an edge or valley is the mean of those that fold onto one k-point of the cell. Changes are from the same cell with no dopant, and an edge's own shift is against the mean potential at the cores of the host's atoms beyond the dopant's neighbours. A share on an atom is that of the weight within all the atoms' spheres. Carriers count as free where over half of their orbital (or 35%, if that gives a whole number of them) lies on the host's few states nearest the edge, or nearly all on its nearest dozen, and the edge itself holds some. Two filled orbitals that share one such state evenly count as one. The plane waves reach 430 eV, with the PAW files Ge_GW, N_GW and Si_GW.", "known_error": "Which of a dopant's carriers are bound, and its own levels, weren't checked against measurements, and one dopant in a cell can't be a mixture of charge states. Mo on 6.25% of In₂O₃'s In sites has no free electrons here in HSE06, though measured Mo-doped films have 2 to 5×10²⁰ cm⁻³. In our tests on F in ZnO and Al in Si, a cutoff of 620 eV with finer grids moved the meta-GGAs' change of gap, Fermi level and mass by at most 1%. For Al in 54 atoms of Si, a finer k-mesh moved HSE06's by 3%, 1% and under 1%. The array's shape matters. For 147 dopants in two shapes of cell, scaled to one concentration, r²SCAN's change of gap differed by a median of 0.012 eV (28% of it), and for one in ten by over 0.04 eV, or more than its own size.", "r²SCAN, a meta-GGA": {"k_mesh": "3×3×3, through Γ", "spin": "It was started with a moment, and the array's moments are all parallel. An edge's level is the two spins' mean.", "outcome": "It gives no free carriers.", "moment_bohr_magnetons": {"cell": 1.0, "in_the_dopant's_sphere": 0.05, "in_its_neighbours'": 0.24}, "undoped_gap_eV": 0.553, "gap_change_eV": 0.016, "conduction_edge": {"shift_eV": 0.008, "weight_kept_percent": 99, "on_the_dopant_percent": 0.0, "minority_spin_over_majority_eV": 0.004}, "valence_edge": {"shift_eV": -0.008, "weight_kept_percent": 95, "on_the_dopant_percent": 0.7, "split_in_the_majority_spin_between": [{"shift_eV": -0.063, "weight_percent": 9}, {"shift_eV": -0.021, "weight_percent": 48}, {"shift_eV": 0.033, "weight_percent": 38}], "minority_spin_over_majority_eV": -0.01}, "gap_between_the_cell's_filled_and_empty_bands_at_the_k_points_run_eV": 0.525, "next_valleys": [{"band": "conduction", "at": "0.33 of the way from Γ to Z", "from_the_edge_when_undoped_eV": 0.189, "change_eV": 0.022}], "conduction_band_at_the_level_that_one_electron_for_each_dopant_would_reach": {"slope_over_the_undoped_band's": 0.94, "at_each_pair_of_k_points": [0.98, 0.91], "with_only_the_seven_nearest_put_down_to_the_array": 0.93, "with_the_array's_own_slowing": 0.92, "weight_kept_percent": 91, "on_the_dopant_percent": 0.6, "mostly_in_its_shell": "p", "on_the_replaced_atom_when_undoped_percent": 0.2}}, "TASK, a meta-GGA made for band gaps": {"k_mesh": "3×3×3, through Γ", "spin": "It was started with a moment, and the array's moments are all parallel. An edge's level is the two spins' mean.", "outcome": "It gives no free carriers.", "moment_bohr_magnetons": {"cell": 1.0, "in_the_dopant's_sphere": 0.05, "in_its_neighbours'": 0.28}, "undoped_gap_eV": 0.756, "gap_change_eV": 0.017, "conduction_edge": {"shift_eV": 0.008, "weight_kept_percent": 99, "on_the_dopant_percent": 0.0, "minority_spin_over_majority_eV": 0.008}, "valence_edge": {"shift_eV": -0.009, "weight_kept_percent": 95, "on_the_dopant_percent": 0.6, "split_in_the_majority_spin_between": [{"shift_eV": -0.064, "weight_percent": 10}, {"shift_eV": -0.024, "weight_percent": 48}, {"shift_eV": 0.042, "weight_percent": 37}], "minority_spin_over_majority_eV": -0.012}, "gap_between_the_cell's_filled_and_empty_bands_at_the_k_points_run_eV": 0.719, "next_valleys": [{"band": "conduction", "at": "0.33 of the way from Γ to Z", "from_the_edge_when_undoped_eV": 0.254, "change_eV": 0.024}], "notes": ["The cell's own gap is narrower than that between these edges, since other states lie between them."]}, "LAK, a meta-GGA made for gaps and bonding": {"k_mesh": "3×3×3, through Γ", "spin": "It was started with a moment, and the array's moments are all parallel. An edge's level is the two spins' mean.", "outcome": "It gives no free carriers.", "moment_bohr_magnetons": {"cell": 1.0, "in_the_dopant's_sphere": 0.06, "in_its_neighbours'": 0.26}, "undoped_gap_eV": 0.929, "gap_change_eV": 0.011, "conduction_edge": {"shift_eV": 0.007, "weight_kept_percent": 99, "on_the_dopant_percent": 0.0, "minority_spin_over_majority_eV": 0.004}, "valence_edge": {"shift_eV": -0.004, "weight_kept_percent": 94, "on_the_dopant_percent": 0.6, "split_in_the_majority_spin_between": [{"shift_eV": -0.025, "weight_percent": 60}, {"shift_eV": 0.048, "weight_percent": 34}], "minority_spin_over_majority_eV": -0.01}, "gap_between_the_cell's_filled_and_empty_bands_at_the_k_points_run_eV": 0.885, "next_valleys": [{"band": "conduction", "at": "0.33 of the way from Γ to Z", "from_the_edge_when_undoped_eV": 0.156, "change_eV": 0.02}], "conduction_band_at_the_level_that_one_electron_for_each_dopant_would_reach": {"slope_over_the_undoped_band's": 0.95, "at_each_pair_of_k_points": [0.98, 0.93], "with_only_the_seven_nearest_put_down_to_the_array": 0.95, "with_the_array's_own_slowing": 0.94, "weight_kept_percent": 93, "on_the_dopant_percent": 0.4, "on_the_replaced_atom_when_undoped_percent": 0.3}, "notes": ["The cell's own gap is narrower than that between these edges, since other states lie between them."]}, "no_result": {"HSE06": "It wasn't run in this cell."}, "agreement": "The methods agree on the number of free carriers. At the undoped lattice the gap widens in r²SCAN, TASK and LAK."}, "run_times": ["PBEsol relaxation of a doped cell in VASP, 12 runs (64 atoms): 324 to 1,067 s each on 8 vCPUs (AMD EPYC, Intel Xeon).", "r²SCAN relaxation of a doped cell in VASP, 6 runs (64 to 192 atoms): 698 to 19,535 s each on 32 vCPUs (AMD EPYC, Intel Xeon).", "r²SCAN bands of the doped cell in VASP (192 atoms): 15,386 s on 32 vCPUs (Intel Xeon).", "r²SCAN bands of the undoped cell in VASP (192 atoms): 2,790 s on 32 vCPUs (AMD EPYC).", "TASK bands of the doped cell in VASP (192 atoms): 14,803 s on 32 vCPUs (AMD EPYC).", "TASK bands of the undoped cell in VASP (192 atoms): 2,648 s on 32 vCPUs (AMD EPYC).", "LAK bands of the doped cell in VASP (192 atoms): 11,048 s on 32 vCPUs (AMD EPYC).", "LAK bands of the undoped cell in VASP (192 atoms): 2,433 s on 32 vCPUs (AMD EPYC).", "r²SCAN stress of the doped cell in VASP (192 atoms): 30,599 s on 32 vCPUs (AMD EPYC).", "r²SCAN stress of the undoped cell in VASP (192 atoms): 3,277 s on 32 vCPUs (AMD EPYC)."]}